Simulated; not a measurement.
{"series": "Competing phases: rutile TiO₂ with 2 Sc for Ti and 1 M for Ti in 16 formula units, in the lowest arrangement found, stress-free", "what_changes": "M", "about": "These values are gathered from the members' own records, and the series may have further members that aren't given here. A pair of members is compared in the methods that have both. The methods disagree on it if two put it in opposite orders, each by more than any stated margin, and it's otherwise too close to tell if one is within that margin. Signs are counted likewise. A percentage is null where the mean size is within the margin. Agreement between methods doesn't show that they're right.", "quantities": [{"quantity": "the anatase phase's energy over the rutile one's, in meV per formula unit", "methods_and_checks": ["DFT in VASP at 0 K, in small ordered cells, from structures that the learned potential PET-MAD proposed. Each functional has its own relaxations, but for HSE06, which is on the r²SCAN+rVV10 structures. Of the checks against measurements that bear on such cells, r²SCAN+rVV10 passed none and missed 1, as the members' records say. A doped cell is one arrangement in one shape of cell, either of which can decide the sign of a change. Every method here puts undoped anatase, brookite and α-PbO₂-type TiO₂ below rutile, though all three are measured to lie above it."], "members": [{"member": "Mo", "r²SCAN+rVV10": 4.4, "PBEsol": -53.0, "LDA": -24.3, "HSE06": -86.5}, {"member": "W", "r²SCAN+rVV10": 7.4, "PBEsol": -51.0, "LDA": -22.6, "HSE06": -83.0}], "agreement": {"margin": 1.5, "all methods": {"on_each_member's_sign": {"agree": 0, "disagree": 2}, "on_each_pair's_order": {"agree": 1, "disagree": 0}}, "PBEsol against r²SCAN+rVV10": {"on_each_member's_sign": {"agree": 0, "disagree": 2}, "on_each_pair's_order": {"agree": 1, "disagree": 0}, "mean_difference": -57.9, "mean_absolute_difference_as_percent_of_the_mean_size": 981.4, "mean_absolute_difference_in_changes_between_members_as_percent_of_their_mean_size": 33.3}, "LDA against r²SCAN+rVV10": {"on_each_member's_sign": {"agree": 0, "disagree": 2}, "on_each_pair's_order": {"agree": 1, "disagree": 0}, "mean_difference": -29.4, "mean_absolute_difference_as_percent_of_the_mean_size": 497.5, "mean_absolute_difference_in_changes_between_members_as_percent_of_their_mean_size": 43.3}, "HSE06 against r²SCAN+rVV10": {"on_each_member's_sign": {"agree": 0, "disagree": 2}, "on_each_pair's_order": {"agree": 1, "disagree": 0}, "mean_difference": -90.7, "mean_absolute_difference_as_percent_of_the_mean_size": 1536.4, "mean_absolute_difference_in_changes_between_members_as_percent_of_their_mean_size": 16.7}}}, {"quantity": "the α-PbO₂-type phase's energy over the rutile one's, in meV per formula unit", "methods_and_checks": ["DFT in VASP at 0 K, in small ordered cells, from structures that the learned potential PET-MAD proposed. Each functional has its own relaxations, but for HSE06, which is on the r²SCAN+rVV10 structures. Of the checks against measurements that bear on such cells, r²SCAN+rVV10 passed none and missed 1, as the members' records say. A doped cell is one arrangement in one shape of cell, either of which can decide the sign of a change. Every method here puts undoped anatase, brookite and α-PbO₂-type TiO₂ below rutile, though all three are measured to lie above it."], "members": [{"member": "Mo", "r²SCAN+rVV10": -39.8, "PBEsol": -31.6, "LDA": -36.1, "HSE06": -25.2}, {"member": "W", "r²SCAN+rVV10": -34.8, "PBEsol": -27.5, "LDA": -33.5, "HSE06": -19.5}], "agreement": {"margin": 1.5, "all methods": {"on_each_member's_sign": {"agree": 2, "disagree": 0}, "on_each_pair's_order": {"agree": 1, "disagree": 0}}, "PBEsol against r²SCAN+rVV10": {"on_each_member's_sign": {"agree": 2, "disagree": 0}, "on_each_pair's_order": {"agree": 1, "disagree": 0}, "mean_difference": 7.75, "mean_absolute_difference_as_percent_of_the_mean_size": 20.8, "mean_absolute_difference_in_changes_between_members_as_percent_of_their_mean_size": 18.0}, "LDA against r²SCAN+rVV10": {"on_each_member's_sign": {"agree": 2, "disagree": 0}, "on_each_pair's_order": {"agree": 1, "disagree": 0}, "mean_difference": 2.5, "mean_absolute_difference_as_percent_of_the_mean_size": 6.7, "mean_absolute_difference_in_changes_between_members_as_percent_of_their_mean_size": 48.0}, "HSE06 against r²SCAN+rVV10": {"on_each_member's_sign": {"agree": 2, "disagree": 0}, "on_each_pair's_order": {"agree": 1, "disagree": 0}, "mean_difference": 14.9, "mean_absolute_difference_as_percent_of_the_mean_size": 40.1, "mean_absolute_difference_in_changes_between_members_as_percent_of_their_mean_size": 14.0}}}]}